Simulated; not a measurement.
{"formula": "CuAlBr4", "space_group": "P-42c", "property": "Seebeck coefficient against doping and temperature", "of": {"carriers": "holes"}, "method": {"name": "Boltzmann equation at a constant relaxation time, on HSE06's bands with spin–orbit coupling", "program": "The DFT code and BoltzTraP2 26.3.1", "known_error": "In our only tests with gaps over 1 eV in r²SCAN, on three oxides and TiCoSb, whose gaps reach 2.2 eV, it fell short of all 14 measured coefficients, typically by a third. Our tests had bands that were fitted to HSE06's levels at fewer k-points. Our checks add no k-points between the lines that a note describes, so a value can occasionally be off by several times what they show, above all where many bands cross near an edge, as in a supercell."}, "notes": ["Each mass is that of one parabolic band with as many holes and the same conductivity or Seebeck coefficient.", "The values without an axis are for grains of all orientations side by side.", "While one sign of carrier conducts, the coefficient depends on how the relaxation time changes with energy, and not on its length. The second set of values has scattering in proportion to the density of states, which in doped crystals missed measurements by more, nearly always falling short, and sometimes had the wrong sign.", "Doping only moves the Fermi level in the static crystal's bands, which is crude at 10²¹ per cm³. Phonon drag and polarons are left out, and whether the crystal can be so doped or so heated isn't calculated.", "The remaining notes are on the crystal's structure and ground state.", "r²SCAN+rVV10 puts Cu's and Ag's filled d levels too high, so such a compound's gap is typically 1 to 2 eV too narrow, and can close."], "caution": "Some of these results are doubtful; see the notes after them.", "values": {"net_doping_per_cm3": [1e+18, 1e+19, 1e+20, 1e+21], "seebeck_coefficient_microvolt_per_K": {"300 K": [611, 415, 237, 127], "600 K": [772, 574, 379, 200], "900 K": [832, 634, 436, 243]}, "seebeck_coefficient_with_scattering_by_density_of_states_microvolt_per_K": {"300 K": [511, 314, 128, -11], "600 K": [653, 455, 259, 80], "900 K": [732, 534, 337, 148]}, "seebeck_coefficient_by_axis_microvolt_per_K": {"a": {"300 K": [631, 435, 257, 138], "600 K": [785, 587, 391, 208], "900 K": [839, 641, 443, 249]}, "c": {"300 K": [591, 395, 216, 111], "600 K": [755, 557, 362, 187], "900 K": [820, 622, 424, 233]}}, "conductivity_over_relaxation_time_1e18_per_ohm_m_s": {"300 K": [0.011, 0.11, 0.96, 6.0], "600 K": [0.0048, 0.048, 0.47, 3.9], "900 K": [0.0031, 0.031, 0.3, 2.8]}, "conductivity_over_relaxation_time_by_axis_1e18_per_ohm_m_s": {"a": {"300 K": [0.0082, 0.082, 0.76, 5.4], "600 K": [0.0042, 0.042, 0.41, 3.5], "900 K": [0.0028, 0.028, 0.28, 2.6]}, "c": {"300 K": [0.016, 0.16, 1.4, 7.2], "600 K": [0.006, 0.06, 0.58, 4.6], "900 K": [0.0036, 0.036, 0.35, 3.2]}}, "fermi_level_below_the_valence_band_top_eV": {"300 K": [-0.12, -0.06, 0.01, 0.09], "600 K": [-0.33, -0.21, -0.09, 0.04], "900 K": [-0.58, -0.4, -0.22, -0.03]}, "conductivity_mass_in_electron_masses": {"300 K": [2.6, 2.6, 2.9, 4.7], "600 K": [5.9, 5.9, 6.0, 7.2], "900 K": [9.2, 9.2, 9.3, 10]}, "seebeck_mass_in_electron_masses": {"300 K": [2.5, 2.5, 2.8, 4.9], "600 K": [4.3, 4.3, 4.4, 4.8], "900 K": [4.6, 4.6, 4.6, 4.6]}, "highest_power_factor_over_relaxation_time_1e10_W_per_m_K2_s": {"300 K": 9.7, "600 K": 16, "900 K": 16}, "doping_at_that_power_factor_per_cm3": {"300 K": 1e+21, "600 K": 1e+21, "900 K": 1e+21}, "seebeck_coefficient_at_that_power_factor_microvolt_per_K": {"300 K": 127, "600 K": 200, "900 K": 243}, "gap_of_these_bands_eV": 3.98}, "structure": {"cell": {"a": 5.617, "c": 10.573}, "sites": [["Cu", "2e", 0, 0, 0], ["Al", "2b", 0.5, 0, 0.25], ["Br", "8n", 0.2479, 0.265, 0.6267]], "relaxed_in": "r²SCAN+rVV10", "starting_structure": "a measured one from the Crystallography Open Database"}, "ground_state": {"method": "r²SCAN+rVV10", "program": "dft", "energy_above_hull_meV_per_atom": 0, "magnetic_order": "none"}, "notes_on_the_results": {"notes": ["HSE06's levels were calculated at every k-point. A rough fit to them, from r²SCAN's bands, served only to choose the first of those k-points.", "The bands have a gap of 3.98 eV, against a gap of 2.75 eV in r²SCAN with spin–orbit coupling.", "Within 0.3 eV of their top, the valence bands have maxima at M (one valley), at Γ (one valley, 0.09 eV lower), at Γ (one valley, 0.12 eV lower), at a point near k = (0.26, 0, 0.5) (one valley, in one spin–orbit branch, 0.14 eV lower) and further off at other points. Here k is in the reciprocal axes of the conventional cell. Valleys with a barrier of under 15 meV between them count as one. Where the coupling parts the spins, a valley that is named for a point may lie beside it. Where two bands cross, the interpolation can make the crossing look like a valley.", "The sums count the calculated bands' states within 1.2 eV of the band edges, with BoltzTraP2's limit on the Fermi function's argument (fd._FD_XMAX) set to 60. For the second set, our script finds the mean squared velocity at each energy in bins of 0.005 meV, on up to eight randomly shifted k-meshes.", "BoltzTraP2 interpolated the bands from 279 k-points that symmetry leaves distinct, and misses further points near the edges by about 1 meV. The crystal's lattice planes lie up to 10.6 Å apart, so each k-point near a band edge was put on a line of 16 across the zone, at right angles to those planes. As a check, the sums were repeated with lines of half as many, and with a Fourier series that is smoother from one line to the next, each time with other random shifts. That changes the given tables of Seebeck coefficients and conductivities by 3% or less, with a coefficient's size taken as at least 86 μV/K and at most 500.", "The highest power factor is sought among the dopings of 10¹⁷ to 10²¹ per cm³ that give the coefficient the carriers' own sign, and leave the Fermi level within 0.5 eV of the gap. At 300, 600 and 900 K it is still rising at one of those limits."]}, "run_times": {"this_property": ["r²SCAN single point, 2 runs (12 atoms): 8 s (36 k-points) and 15 s (128 k-points) on 4 vCPUs (AMD EPYC).", "r²SCAN single point with band energies, 2 runs (12 atoms, 36 k-points): 6 s (bands at 6 k-points) and 17 s (bands at 43 k-points) on 4 vCPUs (AMD EPYC).", "r²SCAN+SOC single point with band energies, 6 runs (12 atoms, 36 k-points): from 7 s (bands at 3 k-points) to 22 s (bands at 60 k-points) on 16 vCPUs (AMD EPYC), summing to 82 s.", "Gaussian-process model of a hybrid's correction to the bands, 4 runs: 1 to 2 s each on 4 vCPUs (AMD EPYC), summing to 5 s.", "HSE06+SOC single point with band energies, 3 runs (12 atoms, 18 k-points, light settings): from 1.7 min (bands at 12 k-points) to 3.1 min (bands at 18 k-points) on 16 vCPUs (AMD EPYC), summing to 7.5 min.", "HSE06+SOC single point with band energies, 3 runs (12 atoms, 18 k-points, light settings): from 23 min (bands at 104 k-points) to 45 min (bands at 106 k-points) on 16 vCPUs (Intel Xeon), summing to 1.8 h.", "BoltzTraP2, band interpolation and Boltzmann transport, 3 runs (12 atoms, 24 bands): from 38 s to 42 s (both of those: 279 irreducible k-points) on 4 vCPUs (AMD EPYC), summing to 2.0 min.", "BoltzTraP2, band interpolation and search for valleys (12 atoms, 24 bands, 61 irreducible k-points): 4 s on 4 vCPUs (AMD EPYC).", "Together these used 31 vCPU-hours."]}}